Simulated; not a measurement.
{"formula": "CrSi2", "space_group": "P6_222", "property": "point defect", "of": {"defect": "Ga on Si's site"}, "method": {"name": "r²SCAN supercell at one k-point, searched from several starting structures in PBEsol, corrected for its size, and set against HSE06's band edges", "program": "VASP 6.6.1, with our DFT code for the band edges and the permittivity, and pydefect 0.10.1 for the correction", "known_error": "Twenty-four acceptors' levels were 0.26 eV from measured ones on average, and mostly too deep; formation energies were 0.5 eV off for Schottky and Frenkel pairs, nearly all in halides, and a like calculation of neutral oxygen vacancies was 0.8 eV off."}, "notes": ["Charges from +1 to −1 were calculated, in a supercell of 72 atoms whose images lie 9.9 Å apart. There, at one mean-value k-point, away from Γ, VASP relaxed six defect structures with PBEsol, and then, with r²SCAN, the best at each charge that the defect held. A relaxation stops, often at its first step in the second functional, once it is predicted to gain under 4 meV more in the first or 8 meV in the second, and that gain is counted. One that runs out of steps may have up to 50 meV left. The size correction (after Kumagai and Oba) uses a static permittivity of 49 to 56 by axis.", "Only the nearest neighbours are listed, so longer bonds may be left out.", "The remaining notes are on the crystal's structure and ground state.", "A real form can lie above another if it is made at high pressure or temperature. DFT can also misrank two forms, as r²SCAN puts rutile above anatase, and hcp Co above bcc.", "r²SCAN puts the magnetic metals Cr, Fe and Co too low in energy beside many of their compounds, so one that has been made can seem unstable, most of all where that element is among its competing phases.", "In an intermetallic compound, boride, carbide or silicide of a transition metal, the gap in r²SCAN can be too wide as well as too narrow."], "caution": "Some of these results are doubtful; see the notes after them.", "structure": {"cell": {"a": 4.365, "c": 6.314}, "sites": [["Cr", "3c", 0.5, 0, 0], ["Si", "6i", 0.1662, 0.3324, 0]], "relaxed_in": "r²SCAN", "starting_structure": "a measured one from the Crystallography Open Database"}, "values": {"host_band_gap_eV": 1.38, "stable_charges": [0, -1], "further_charges_may_be_stable": true, "transition_levels": [{"charges": "0/-1", "above_valence_band_eV": null, "below_conduction_band_eV": null}], "formation_energy_with_fermi_level_at_valence_band_top_eV": {"0": null, "-1": 0.81}, "formation_energy_with_fermi_level_in_mid_gap_eV": 0.12, "growth_for_these_energies": {"favours_the_defect": "most", "chemical_potentials_from_elements_at_0_K_eV": {"Ga": -0.09, "Si": -0.28}, "in_equilibrium_with": ["solid CrGa₄ from the Materials Project", "solid Cr₅Si₃ (structure by analogy)"]}}, "ground_state": {"method": "r²SCAN", "program": "our DFT code", "energy_above_hull_meV_per_atom": 21, "magnetic_order": "none"}, "notes_on_the_results": {"notes": ["Aligned by the mean electrostatic potential, HSE06's valence-band top lies 0.40 eV below r²SCAN's, and its conduction-band bottom 0.38 eV above r²SCAN's, whose gap is 0.60 eV with the supercell's settings. Unless it is said below, a deep level stays put while those edges move, so its depth changes by that edge's shift.", "The level (0/−1) isn't settled: at a charge of 0, not every starting structure settled in the search for a distortion that traps its hole. It isn't known whether the defect can turn positive.", "At a charge of −1, it has 5 Si at 2.47 to 2.53 Å and 5 Cr at 2.49 to 2.56 Å, where Si had 5 Cr at 2.45 to 2.52 Å and 5 Si at 2.45 to 2.52 Å.", "These further numbers aren't settled. With a calculated band mass of 1.1 free-electron masses, a hydrogen-like model would bind the hole at a charge of 0 by under 0.01 eV.", "These numbers aren't settled, and are only for information. With the Fermi level at the valence-band top, the formation energy came out at 0.80 eV or less at a charge of 0. A bound isn't a run's energy, but that of the next charge with a weakly bound carrier added.", "With the Fermi level less than 0.57 eV below the conduction-band bottom its energy is below zero, so it would form until it had pushed the Fermi level back.", "The remaining notes are on the crystal's structure and ground state.", "The crystal lies 21 meV per atom above another structure of this formula, one from the Materials Project in space group I4/mmm."]}, "run_times": {"this_property": ["Our DFT code, r²SCAN single point (9 atoms, 108 k-points): 5 s on 4 vCPUs (AMD EPYC).", "Our DFT code, HSE06 single point with band energies (9 atoms, 180 k-points, bands at 2 k-points): 39 s on 16 vCPUs (AMD EPYC).", "Our DFT code, r²SCAN single point with band energies (9 atoms, 245 k-points, bands at 4 k-points): 5 s on 4 vCPUs (AMD EPYC).", "Our DFT code, r²SCAN DFPT Γ-point phonons, permittivity and Born charges with their ground state (9 atoms, 486 k-points, 486-point k-mesh for the density and further k-points of its own for the field's response): 30 s on 16 vCPUs (AMD EPYC).", "pydefect, finite-size charge corrections, 5 runs: 2 to 3 s each on 4 vCPUs (AMD EPYC), summing to 13 s.", "Its runs, timed or not, include those on the perfect crystal, and any on an element, but not those behind its hull of competing phases."]}}